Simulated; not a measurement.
{"formula": "WFe2Ni", "space_group": "I-4m2", "property": "orbital make-up of the electronic states", "method": {"name": "r²SCAN, with Löwdin's projections of the states", "program": "our DFT code", "known_error": "In our tests on 61 crystals, our DFT code and VASP agreed within 0.05 eV on a centre and 1 point on a share nine times in ten, but another choice of orbitals often changes a share by 10 to 60% of itself, and typically moves a centre by 0.1 eV, or by 0.3 for an early metal's d and 0.7 for a metal's p."}, "notes": ["Our DFT code projects the states on free atoms' orbitals, made orthogonal by Löwdin's method, and our own script averages over energy, so counts and shares are approximate.", "A shell's centre is the mean energy of the middle 80% of its filled states, over all its element's atoms, and its marks are the means around their 10% and 90% points. Its count includes its share of the bonds, so a formally empty shell has one too.", "Energies are from the Fermi level, and states are counted down to −12 eV, or −17 for W 5d. A shell may have gaps between its marks, so its centre is a mean and needn't be a level. Weight in a distant band can pull a mark far out, and the centre too.", "Densities of states are of both spins, and are converged to about 5%, except beside narrow peaks and in dips. Those at the Fermi level are averaged over about 0.1 eV, so beside a steep edge they take in its tail.", "The rest of the states lies in shells that aren't named, such as most elements' outer s, or in no orbital, as between the atoms. Most metals' empty p shells aren't projected on, so their neighbours' counts and shares take in part of that weight.", "These states are calculated without spin–orbit coupling, which would split W 5d.", "The remaining notes are on the crystal's structure and ground state.", "r²SCAN puts the magnetic metals Cr, Fe and Co too low in energy beside many of their compounds, so one that has been made can seem unstable, most of all where that element is among its competing phases.", "r²SCAN can give a metal moments that are too large, or that the real one lacks, and can choose the wrong order."], "values": {"filled_shells": {"W 5d": {"electrons_per_atom": 5.1, "centre_eV": -3.28, "lower_mark_eV": -5.3, "upper_mark_eV": -0.9}, "Fe 3d": {"electrons_per_atom": 6.8, "centre_eV": -2.5, "lower_mark_eV": -4.7, "upper_mark_eV": -0.7}, "Ni 3d": {"electrons_per_atom": 8.8, "centre_eV": -2.41, "lower_mark_eV": -4.3, "upper_mark_eV": -0.9}}, "states_at_the_fermi_level_per_eV_per_atom": 0.57, "mean_states_per_eV_per_atom_in_ranges_from_the_fermi_level": {"−1.5 to 0 eV": 1.26, "−0.3 to 0 eV": 0.71, "0 to 0.3 eV": 0.53, "0 to 1.5 eV": 0.75}, "shares_at_the_fermi_level_percent": {"Fe 3d": 56, "W 5d": 20, "Ni 3d": 12, "the rest": 11}, "states_at_the_fermi_level_per_eV_per_atom_of_its_element": {"W 5d": 0.46, "Fe 3d": 0.65, "Ni 3d": 0.29}}, "structure": {"cell": {"a": 3.701, "c": 7.058}, "sites": [["W", "2a", 0, 0, 0], ["Fe", "2b", 0, 0, 0.5], ["Fe", "2c", 0, 0.5, 0.25], ["Ni", "2d", 0, 0.5, 0.75]], "relaxed_in": "r²SCAN", "starting_structure": "a calculated one from the Alexandria database"}, "ground_state": {"method": "r²SCAN", "program": "our DFT code", "energy_above_hull_meV_per_atom": 203, "magnetic_order": "ferromagnetic"}, "notes_on_the_results": {"notes": ["Within 1.5 eV of the Fermi level the density of states, per eV and atom and averaged over about 0.1 eV, is highest (1.93) at −1.10 eV. Within 1.5 eV of the Fermi level it is lowest (0.53) at +0.20 eV."]}, "run_times": {"this_property": ["Our DFT code, r²SCAN single point with density of states (4 atoms, 11×11×11 k-mesh, 20×20×20 k-mesh for the density of states, spin-polarised): 36 s on 16 vCPUs (Intel Xeon)."]}}